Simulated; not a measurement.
{"series": "Atoms on a site of Se, in monolayer MoSe₂", "what_changes": "what is put in", "about": "These values are gathered from the members' own records, and the series may have further members that aren't given here. A pair of members is compared in the methods that have both. The methods disagree on it if two put it in opposite orders, each by more than any stated margin, and it's otherwise too close to tell if one is within that margin. Signs are counted likewise. A percentage is null where the mean size is within the margin. Agreement between methods doesn't show that they're right.", "quantities": [{"quantity": "the neutral defect's formation energy, with every element from its own phase, in eV", "methods_and_checks": ["Plane-wave DFT, of single defects or pairs in free-standing monolayers, in cells of 72 to 252 sites at Γ, with no spin–orbit coupling. Each charge's lowest shape and spin was searched for, and charged cells are corrected to a lone defect. HSE06, r²SCAN+rVV10 and rev-vdW-DF2 are relaxed on their own lattices. The screened hybrid, whose exact exchange follows the sheet's screening, is a single point on HSE06's structure. X_Y is X on a site of Y, v a vacancy, ad an adatom and i an interstitial. The levels missed their lab check, by about 15% of the gap against 12 that were measured on substrates, and ordered those no better than chance. HSE06's type of doping was right in 24 of 26 cases. No formation energy was checked against a measurement."], "members": [{"member": "v_Se", "HSE06": 2.86, "r²SCAN+rVV10": 2.87, "rev-vdW-DF2": 2.66}, {"member": "H_Se", "HSE06": 2.37, "r²SCAN+rVV10": 2.4, "rev-vdW-DF2": 2.34}, {"member": "Li_Se", "HSE06": 1.84, "r²SCAN+rVV10": 1.86, "rev-vdW-DF2": 1.82}, {"member": "Be_Se", "HSE06": 3.72, "r²SCAN+rVV10": 3.81, "rev-vdW-DF2": 3.68}, {"member": "B_Se", "HSE06": 3.48, "r²SCAN+rVV10": 3.44, "rev-vdW-DF2": 3.32}, {"member": "C_Se", "HSE06": 3.45, "r²SCAN+rVV10": 3.3, "rev-vdW-DF2": 3.1}, {"member": "N_Se", "HSE06": 1.89, "r²SCAN+rVV10": 1.46, "rev-vdW-DF2": 1.33}, {"member": "O_Se", "HSE06": -1.15, "r²SCAN+rVV10": -1.55, "rev-vdW-DF2": -1.64}, {"member": "F_Se", "HSE06": -0.51, "r²SCAN+rVV10": -0.86, "rev-vdW-DF2": -0.67}, {"member": "Na_Se", "HSE06": 1.7, "r²SCAN+rVV10": 1.62, "rev-vdW-DF2": 1.67}, {"member": "Mg_Se", "HSE06": 2.52, "r²SCAN+rVV10": 2.65, "rev-vdW-DF2": 2.58}, {"member": "Al_Se", "HSE06": 3.3, "r²SCAN+rVV10": 3.44, "rev-vdW-DF2": 3.29}, {"member": "Si_Se", "HSE06": 2.88, "r²SCAN+rVV10": 2.92, "rev-vdW-DF2": 2.7}, {"member": "P_Se", "HSE06": 1.56, "r²SCAN+rVV10": 1.52, "rev-vdW-DF2": 1.42}, {"member": "S_Se", "HSE06": -0.3, "r²SCAN+rVV10": -0.36, "rev-vdW-DF2": -0.42}, {"member": "Cl_Se", "HSE06": 1.04, "r²SCAN+rVV10": 0.68, "rev-vdW-DF2": 0.76}, {"member": "K_Se", "HSE06": 1.19, "r²SCAN+rVV10": 0.99, "rev-vdW-DF2": 1.12}, {"member": "Ca_Se", "HSE06": 1.11, "r²SCAN+rVV10": 1.03, "rev-vdW-DF2": 1.16}, {"member": "Sc_Se", "HSE06": 1.7, "r²SCAN+rVV10": 1.74, "rev-vdW-DF2": 1.73}, {"member": "Ti_Se", "HSE06": 2.37, "r²SCAN+rVV10": 2.54, "rev-vdW-DF2": 2.47}, {"member": "V_Se", "note": "Its reservoir is a metal that HSE06 suits poorly.", "HSE06": 2.85, "r²SCAN+rVV10": 3.65, "rev-vdW-DF2": 3.87}, {"member": "Cr_Se", "note": "Its reservoir is a metal that HSE06 suits poorly.", "HSE06": 3.18, "r²SCAN+rVV10": 3.7, "rev-vdW-DF2": 4.08}, {"member": "Mn_Se", "note": "Its reservoir is a metal that HSE06 suits poorly.", "HSE06": 2.26, "r²SCAN+rVV10": 2.68, "rev-vdW-DF2": 3.26}, {"member": "Fe_Se", "note": "Its reservoir is a metal that HSE06 suits poorly.", "HSE06": 3.21, "r²SCAN+rVV10": 3.84, "rev-vdW-DF2": 3.92}, {"member": "Co_Se", "note": "Its reservoir is a metal that HSE06 suits poorly.", "HSE06": 3.18, "r²SCAN+rVV10": 3.9, "rev-vdW-DF2": 3.82}, {"member": "Ni_Se", "note": "Its reservoir is a metal that HSE06 suits poorly.", "HSE06": 3.09, "r²SCAN+rVV10": 3.46, "rev-vdW-DF2": 3.07}, {"member": "Cu_Se", "HSE06": 3.22, "r²SCAN+rVV10": 3.57, "rev-vdW-DF2": 3.26}, {"member": "Zn_Se", "HSE06": 3.0, "r²SCAN+rVV10": 3.22, "rev-vdW-DF2": 3.03}, {"member": "Ga_Se", "HSE06": 3.06, "r²SCAN+rVV10": 3.19, "rev-vdW-DF2": 3.09}, {"member": "Ge_Se", "HSE06": 3.0, "r²SCAN+rVV10": 3.0, "rev-vdW-DF2": 2.75}, {"member": "As_Se", "HSE06": 1.81, "r²SCAN+rVV10": 1.76, "rev-vdW-DF2": 1.64}, {"member": "Br_Se", "HSE06": 1.46, "r²SCAN+rVV10": 1.39, "rev-vdW-DF2": 1.44}, {"member": "Y_Se", "HSE06": 1.29, "r²SCAN+rVV10": 1.31, "rev-vdW-DF2": 1.38}, {"member": "Zr_Se", "HSE06": 2.05, "r²SCAN+rVV10": 2.13, "rev-vdW-DF2": 2.11}, {"member": "Nb_Se", "HSE06": 3.91, "r²SCAN+rVV10": 4.06, "rev-vdW-DF2": 4.05}, {"member": "Mo_Se", "HSE06": 4.89, "r²SCAN+rVV10": 5.1, "rev-vdW-DF2": 5.1}, {"member": "Ru_Se", "note": "Its reservoir is a metal that HSE06 suits poorly.", "HSE06": 4.1, "r²SCAN+rVV10": 4.61, "rev-vdW-DF2": 4.73}, {"member": "Rh_Se", "note": "Its reservoir is a metal that HSE06 suits poorly.", "HSE06": 3.3, "r²SCAN+rVV10": 3.84, "rev-vdW-DF2": 3.71}, {"member": "Pd_Se", "note": "Its reservoir is a metal that HSE06 suits poorly.", "HSE06": 2.29, "r²SCAN+rVV10": 2.69, "rev-vdW-DF2": 2.44}, {"member": "Ag_Se", "HSE06": 3.06, "r²SCAN+rVV10": 3.28, "rev-vdW-DF2": 3.07}, {"member": "Cd_Se", "HSE06": 3.09, "r²SCAN+rVV10": 3.2, "rev-vdW-DF2": 3.13}, {"member": "In_Se", "HSE06": 2.9, "r²SCAN+rVV10": 2.93, "rev-vdW-DF2": 2.72}, {"member": "Sn_Se", "HSE06": 2.78, "r²SCAN+rVV10": 2.79, "rev-vdW-DF2": 2.56}, {"member": "Sb_Se", "HSE06": 2.18, "r²SCAN+rVV10": 2.17, "rev-vdW-DF2": 2.01}, {"member": "Te_Se", "HSE06": 0.71, "r²SCAN+rVV10": 0.75, "rev-vdW-DF2": 0.7}, {"member": "I_Se", "HSE06": 2.04, "r²SCAN+rVV10": 2.01, "rev-vdW-DF2": 1.98}, {"member": "La_Se", "HSE06": 0.62, "r²SCAN+rVV10": 0.62, "rev-vdW-DF2": 0.79}, {"member": "Hf_Se", "HSE06": 2.52, "r²SCAN+rVV10": 2.65, "rev-vdW-DF2": 2.51}, {"member": "Ta_Se", "HSE06": 4.63, "r²SCAN+rVV10": 4.74, "rev-vdW-DF2": 4.5}, {"member": "W_Se", "HSE06": 6.15, "r²SCAN+rVV10": 6.18, "rev-vdW-DF2": 5.86}, {"member": "Re_Se", "note": "Its reservoir is a metal that HSE06 suits poorly.", "HSE06": 5.63, "r²SCAN+rVV10": 5.9, "rev-vdW-DF2": 5.91}, {"member": "Os_Se", "note": "Its reservoir is a metal that HSE06 suits poorly.", "HSE06": 5.66, "r²SCAN+rVV10": 5.76, "rev-vdW-DF2": 5.41}, {"member": "Ir_Se", "note": "Its reservoir is a metal that HSE06 suits poorly.", "HSE06": 4.5, "r²SCAN+rVV10": 4.72, "rev-vdW-DF2": 4.44}, {"member": "Pt_Se", "note": "Its reservoir is a metal that HSE06 suits poorly.", "HSE06": 2.71, "r²SCAN+rVV10": 3.01, "rev-vdW-DF2": 2.72}, {"member": "Au_Se", "HSE06": 3.1, "r²SCAN+rVV10": 3.23, "rev-vdW-DF2": 2.96}, {"member": "Tl_Se", "HSE06": 2.55, "r²SCAN+rVV10": 2.58, "rev-vdW-DF2": 2.47}, {"member": "Pb_Se", "HSE06": 2.55, "r²SCAN+rVV10": 2.55, "rev-vdW-DF2": 2.54}, {"member": "Bi_Se", "HSE06": 2.33, "r²SCAN+rVV10": 2.3, "rev-vdW-DF2": 2.17}], "agreement": {"margin": 0.1, "all methods": {"on_each_member's_sign": {"agree": 58, "disagree": 0}, "on_each_pair's_order": {"agree": 1469, "disagree": 61, "too_close_to_tell": 123}}, "r²SCAN+rVV10 against HSE06": {"on_each_member's_sign": {"agree": 58, "disagree": 0}, "on_each_pair's_order": {"agree": 1510, "disagree": 32, "too_close_to_tell": 111}, "mean_difference": 0.105, "mean_absolute_difference_as_percent_of_the_mean_size": 7.0, "mean_absolute_difference_in_changes_between_members_as_percent_of_their_mean_size": 17.8}, "rev-vdW-DF2 against HSE06": {"on_each_member's_sign": {"agree": 58, "disagree": 0}, "on_each_pair's_order": {"agree": 1476, "disagree": 54, "too_close_to_tell": 123}, "mean_difference": 0.03, "mean_absolute_difference_as_percent_of_the_mean_size": 7.6, "mean_absolute_difference_in_changes_between_members_as_percent_of_their_mean_size": 21.2}}}, {"quantity": "the (+1/0) level, in eV above the middle of each method's own gap", "methods_and_checks": ["Plane-wave DFT, of single defects or pairs in free-standing monolayers, in cells of 72 to 252 sites at Γ, with no spin–orbit coupling. Each charge's lowest shape and spin was searched for, and charged cells are corrected to a lone defect. HSE06, r²SCAN+rVV10 and rev-vdW-DF2 are relaxed on their own lattices. The screened hybrid, whose exact exchange follows the sheet's screening, is a single point on HSE06's structure. X_Y is X on a site of Y, v a vacancy, ad an adatom and i an interstitial. The levels missed their lab check, by about 15% of the gap against 12 that were measured on substrates, and ordered those no better than chance. HSE06's type of doping was right in 24 of 26 cases. No formation energy was checked against a measurement."], "members": [{"member": "v_Se", "note": "HSE06's gap is 1.98 eV.", "HSE06": -1.24, "screened hybrid": -1.22}, {"member": "H_Se", "note": "HSE06's gap is 1.98 eV.", "HSE06": -0.5, "screened hybrid": -0.45, "r²SCAN+rVV10": -0.45, "rev-vdW-DF2": -0.4}, {"member": "Li_Se", "note": "HSE06's gap is 1.98 eV.", "HSE06": -0.46, "screened hybrid": -0.41, "r²SCAN+rVV10": -0.39, "rev-vdW-DF2": -0.33}, {"member": "Be_Se", "note": "HSE06's gap is 1.98 eV.", "HSE06": -0.48, "screened hybrid": -0.43, "r²SCAN+rVV10": -0.43, "rev-vdW-DF2": -0.46}, {"member": "B_Se", "note": "HSE06's gap is 1.98 eV.", "HSE06": -1.09, "screened hybrid": -1.04, "r²SCAN+rVV10": -0.98, "rev-vdW-DF2": -0.93}, {"member": "C_Se", "note": "HSE06's gap is 1.98 eV.", "HSE06": -1.21, "screened hybrid": -1.17}, {"member": "N_Se", "note": "HSE06's gap is 1.98 eV.", "HSE06": -1.07, "screened hybrid": -1.02, "r²SCAN+rVV10": -0.92, "rev-vdW-DF2": -0.9}, {"member": "O_Se", "note": "No such level was found in or near the gap."}, {"member": "F_Se", "note": "HSE06's gap is 1.98 eV.", "HSE06": -0.1, "screened hybrid": -0.02, "r²SCAN+rVV10": -0.01, "rev-vdW-DF2": 0.02}, {"member": "Na_Se", "note": "HSE06's gap is 1.98 eV.", "HSE06": -0.39, "screened hybrid": -0.35, "r²SCAN+rVV10": -0.33, "rev-vdW-DF2": -0.26}, {"member": "Mg_Se", "note": "HSE06's gap is 1.98 eV.", "HSE06": -0.64, "screened hybrid": -0.57, "r²SCAN+rVV10": -0.55, "rev-vdW-DF2": -0.48}, {"member": "Al_Se", "note": "HSE06's gap is 1.98 eV.", "HSE06": -0.87, "screened hybrid": -0.8, "r²SCAN+rVV10": -0.78, "rev-vdW-DF2": -0.73}, {"member": "Si_Se", "note": "HSE06's gap is 1.98 eV. The defect overlaps its images, so this value depends on the cell's size.", "HSE06": -1.18, "screened hybrid": -1.11}, {"member": "P_Se", "note": "HSE06's gap is 1.98 eV. At the charge +1 the carrier is lower when spread over the cell in HSE06 and r²SCAN+rVV10, where a higher state that holds it is counted.", "HSE06": -1.33, "screened hybrid": -1.31, "r²SCAN+rVV10": -1.19, "rev-vdW-DF2": -1.15}, {"member": "S_Se", "note": "No such level was found in or near the gap."}, {"member": "Cl_Se", "note": "HSE06's gap is 1.98 eV.", "HSE06": 0.21, "screened hybrid": 0.26, "r²SCAN+rVV10": 0.25, "rev-vdW-DF2": 0.27}, {"member": "K_Se", "note": "HSE06's gap is 1.98 eV.", "HSE06": -0.35, "screened hybrid": -0.31, "r²SCAN+rVV10": -0.29, "rev-vdW-DF2": -0.21}, {"member": "Ca_Se", "note": "HSE06's gap is 1.98 eV.", "HSE06": -0.51, "screened hybrid": -0.46, "r²SCAN+rVV10": -0.45, "rev-vdW-DF2": -0.38}, {"member": "Sc_Se", "note": "HSE06's gap is 1.98 eV.", "HSE06": -0.62, "screened hybrid": -0.56, "r²SCAN+rVV10": -0.57, "rev-vdW-DF2": -0.64}, {"member": "Ti_Se", "note": "HSE06's gap is 1.98 eV.", "HSE06": -0.7, "screened hybrid": -0.69, "r²SCAN+rVV10": -0.69, "rev-vdW-DF2": -0.75}, {"member": "V_Se", "note": "HSE06's gap is 1.98 eV.", "HSE06": -0.65, "screened hybrid": -0.62, "r²SCAN+rVV10": -0.62, "rev-vdW-DF2": -0.7}, {"member": "Cr_Se", "note": "HSE06's gap is 1.98 eV.", "HSE06": -0.6, "screened hybrid": -0.59, "r²SCAN+rVV10": -0.61, "rev-vdW-DF2": -0.66}, {"member": "Mn_Se", "note": "HSE06's gap is 1.98 eV.", "HSE06": -0.88, "screened hybrid": -0.87, "r²SCAN+rVV10": -0.87, "rev-vdW-DF2": -0.89}, {"member": "Fe_Se", "note": "HSE06's gap is 1.98 eV.", "HSE06": -0.35, "screened hybrid": -0.31, "r²SCAN+rVV10": -0.3, "rev-vdW-DF2": -0.26}, {"member": "Co_Se", "note": "HSE06's gap is 1.98 eV.", "HSE06": -0.45, "screened hybrid": -0.41, "r²SCAN+rVV10": -0.47, "rev-vdW-DF2": -0.75}, {"member": "Ni_Se", "note": "HSE06's gap is 1.98 eV.", "HSE06": -0.63, "screened hybrid": -0.9, "r²SCAN+rVV10": -1.0}, {"member": "Cu_Se", "note": "HSE06's gap is 1.98 eV.", "HSE06": -0.44, "screened hybrid": -0.41, "r²SCAN+rVV10": -0.41, "rev-vdW-DF2": -0.37}, {"member": "Zn_Se", "note": "HSE06's gap is 1.98 eV.", "HSE06": -0.79, "screened hybrid": -0.74, "r²SCAN+rVV10": -0.72, "rev-vdW-DF2": -0.62}, {"member": "Ga_Se", "note": "HSE06's gap is 1.98 eV.", "HSE06": -0.65, "screened hybrid": -0.63, "r²SCAN+rVV10": -0.65, "rev-vdW-DF2": -0.24}, {"member": "Ge_Se", "note": "HSE06's gap is 1.98 eV. At the charge +1 the carrier is lower when spread over the cell in r²SCAN+rVV10, where a higher state that holds it is counted.", "HSE06": -1.11, "screened hybrid": -1.01, "r²SCAN+rVV10": -1.11, "rev-vdW-DF2": -0.93}, {"member": "As_Se", "note": "HSE06's gap is 1.98 eV. The defect overlaps its images, so this value depends on the cell's size.", "HSE06": -1.17, "screened hybrid": -1.12}, {"member": "Br_Se", "note": "HSE06's gap is 1.98 eV.", "HSE06": 0.19, "screened hybrid": 0.23, "r²SCAN+rVV10": 0.22, "rev-vdW-DF2": 0.24}, {"member": "Y_Se", "note": "HSE06's gap is 1.98 eV.", "HSE06": -0.49, "screened hybrid": -0.43, "r²SCAN+rVV10": -0.45, "rev-vdW-DF2": -0.54}, {"member": "Zr_Se", "note": "HSE06's gap is 1.98 eV.", "HSE06": -0.8, "screened hybrid": -0.76, "r²SCAN+rVV10": -0.75, "rev-vdW-DF2": -0.78}, {"member": "Nb_Se", "note": "HSE06's gap is 1.98 eV.", "HSE06": -0.12, "screened hybrid": -0.09, "r²SCAN+rVV10": -0.07, "rev-vdW-DF2": -0.01}, {"member": "Mo_Se", "note": "HSE06's gap is 1.98 eV.", "HSE06": -0.58, "screened hybrid": -0.5, "r²SCAN+rVV10": -0.48, "rev-vdW-DF2": -0.41}, {"member": "Ru_Se", "note": "HSE06's gap is 1.98 eV.", "HSE06": -0.6, "screened hybrid": -0.57, "r²SCAN+rVV10": -0.54, "rev-vdW-DF2": -0.59}, {"member": "Rh_Se", "note": "HSE06's gap is 1.98 eV. At the charge +1, r²SCAN+rVV10 has another shape or spin than HSE06, and rev-vdW-DF2 starts from that.", "HSE06": -0.98, "screened hybrid": -0.93, "r²SCAN+rVV10": -0.89, "rev-vdW-DF2": -0.88}, {"member": "Pd_Se", "note": "No such level was found in or near the gap."}, {"member": "Ag_Se", "note": "HSE06's gap is 1.98 eV.", "HSE06": -0.37, "screened hybrid": -0.32, "r²SCAN+rVV10": -0.31, "rev-vdW-DF2": -0.28}, {"member": "Cd_Se", "note": "HSE06's gap is 1.98 eV.", "HSE06": -0.65, "screened hybrid": -0.59, "r²SCAN+rVV10": -0.58, "rev-vdW-DF2": -0.49}, {"member": "In_Se", "note": "HSE06's gap is 1.98 eV.", "HSE06": -0.46, "screened hybrid": -0.43, "r²SCAN+rVV10": -0.42, "rev-vdW-DF2": -0.34}, {"member": "Sn_Se", "note": "HSE06's gap is 1.98 eV.", "HSE06": -0.79, "screened hybrid": -0.76, "r²SCAN+rVV10": -0.75, "rev-vdW-DF2": -0.66}, {"member": "Sb_Se", "note": "HSE06's gap is 1.98 eV.", "HSE06": -1.06, "screened hybrid": -1.01, "r²SCAN+rVV10": -0.99, "rev-vdW-DF2": -0.97}, {"member": "Te_Se", "note": "No such level was found in or near the gap."}, {"member": "I_Se", "note": "HSE06's gap is 1.98 eV.", "HSE06": 0.17, "screened hybrid": 0.2, "r²SCAN+rVV10": 0.19, "rev-vdW-DF2": 0.19}, {"member": "La_Se", "note": "HSE06's gap is 1.98 eV.", "HSE06": -0.42, "screened hybrid": -0.36, "r²SCAN+rVV10": -0.38, "rev-vdW-DF2": -0.48}, {"member": "Hf_Se", "note": "HSE06's gap is 1.98 eV.", "HSE06": -0.77, "screened hybrid": -0.72, "r²SCAN+rVV10": -0.72, "rev-vdW-DF2": -0.76}, {"member": "Ta_Se", "note": "HSE06's gap is 1.98 eV.", "HSE06": 0.17, "screened hybrid": 0.19, "r²SCAN+rVV10": 0.13, "rev-vdW-DF2": 0.11}, {"member": "W_Se", "note": "HSE06's gap is 1.98 eV.", "HSE06": -0.3, "screened hybrid": -0.15, "r²SCAN+rVV10": -0.3, "rev-vdW-DF2": -0.36}, {"member": "Re_Se", "note": "HSE06's gap is 1.98 eV.", "HSE06": -0.92, "screened hybrid": -0.82, "r²SCAN+rVV10": -0.72, "rev-vdW-DF2": -0.54}, {"member": "Os_Se", "note": "HSE06's gap is 1.98 eV.", "HSE06": -0.46, "screened hybrid": -0.45, "r²SCAN+rVV10": -0.54, "rev-vdW-DF2": -0.82}, {"member": "Ir_Se", "note": "HSE06's gap is 1.98 eV. At the charge +1, r²SCAN+rVV10 has another shape or spin than HSE06, and rev-vdW-DF2 starts from that.", "HSE06": -0.83, "screened hybrid": -0.76, "r²SCAN+rVV10": -0.7, "rev-vdW-DF2": -0.74}, {"member": "Pt_Se", "note": "HSE06's gap is 1.98 eV. The defect overlaps its images, so this value depends on the cell's size.", "HSE06": -1.2, "screened hybrid": -1.13}, {"member": "Au_Se", "note": "HSE06's gap is 1.98 eV.", "HSE06": -0.29, "screened hybrid": -0.25, "r²SCAN+rVV10": -0.25, "rev-vdW-DF2": -0.23}, {"member": "Tl_Se", "note": "HSE06's gap is 1.98 eV.", "HSE06": -0.42, "screened hybrid": -0.38, "r²SCAN+rVV10": -0.37, "rev-vdW-DF2": -0.3}, {"member": "Pb_Se", "note": "HSE06's gap is 1.98 eV.", "HSE06": -0.71, "screened hybrid": -0.66, "r²SCAN+rVV10": -0.65, "rev-vdW-DF2": -0.59}, {"member": "Bi_Se", "note": "HSE06's gap is 1.98 eV.", "HSE06": -0.95, "screened hybrid": -0.9, "r²SCAN+rVV10": -0.91, "rev-vdW-DF2": -0.92}], "agreement": {"margin": 0.1, "all methods": {"on_each_member's_sign": {"agree": 52, "disagree": 0, "too_close_to_tell": 2}, "on_each_pair's_order": {"agree": 1048, "disagree": 46, "too_close_to_tell": 337}}, "screened hybrid against HSE06": {"on_each_member's_sign": {"agree": 52, "disagree": 0, "too_close_to_tell": 2}, "on_each_pair's_order": {"agree": 1174, "disagree": 5, "too_close_to_tell": 252}, "mean_difference": 0.042, "mean_absolute_difference_as_percent_of_the_mean_size": 7.9, "mean_absolute_difference_in_changes_between_members_as_percent_of_their_mean_size": 8.7}, "r²SCAN+rVV10 against HSE06": {"on_each_member's_sign": {"agree": 47, "disagree": 0, "too_close_to_tell": 2}, "on_each_pair's_order": {"agree": 907, "disagree": 9, "too_close_to_tell": 260}, "mean_difference": 0.0433, "mean_absolute_difference_as_percent_of_the_mean_size": 10.8, "mean_absolute_difference_in_changes_between_members_as_percent_of_their_mean_size": 17.2}, "rev-vdW-DF2 against HSE06": {"on_each_member's_sign": {"agree": 46, "disagree": 0, "too_close_to_tell": 2}, "on_each_pair's_order": {"agree": 802, "disagree": 34, "too_close_to_tell": 292}, "mean_difference": 0.07, "mean_absolute_difference_as_percent_of_the_mean_size": 19.2, "mean_absolute_difference_in_changes_between_members_as_percent_of_their_mean_size": 34.2}}}, {"quantity": "the (0/-1) level, in eV above the middle of each method's own gap", "methods_and_checks": ["Plane-wave DFT, of single defects or pairs in free-standing monolayers, in cells of 72 to 252 sites at Γ, with no spin–orbit coupling. Each charge's lowest shape and spin was searched for, and charged cells are corrected to a lone defect. HSE06, r²SCAN+rVV10 and rev-vdW-DF2 are relaxed on their own lattices. The screened hybrid, whose exact exchange follows the sheet's screening, is a single point on HSE06's structure. X_Y is X on a site of Y, v a vacancy, ad an adatom and i an interstitial. The levels missed their lab check, by about 15% of the gap against 12 that were measured on substrates, and ordered those no better than chance. HSE06's type of doping was right in 24 of 26 cases. No formation energy was checked against a measurement."], "members": [{"member": "v_Se", "note": "HSE06's gap is 1.98 eV.", "HSE06": 0.45, "screened hybrid": 0.52, "r²SCAN+rVV10": 0.54, "rev-vdW-DF2": 0.61}, {"member": "H_Se", "note": "HSE06's gap is 1.98 eV.", "HSE06": 0.35, "screened hybrid": 0.4, "r²SCAN+rVV10": 0.42, "rev-vdW-DF2": 0.51}, {"member": "Li_Se", "note": "HSE06's gap is 1.98 eV.", "HSE06": 0.43, "screened hybrid": 0.5, "r²SCAN+rVV10": 0.51, "rev-vdW-DF2": 0.57}, {"member": "Be_Se", "note": "HSE06's gap is 1.98 eV.", "HSE06": 0.1, "screened hybrid": 0.16, "r²SCAN+rVV10": 0.14, "rev-vdW-DF2": 0.09}, {"member": "B_Se", "note": "HSE06's gap is 1.98 eV.", "HSE06": -0.23, "screened hybrid": -0.18, "r²SCAN+rVV10": -0.15, "rev-vdW-DF2": -0.18}, {"member": "C_Se", "note": "HSE06's gap is 1.98 eV.", "HSE06": 0.39, "screened hybrid": 0.36, "r²SCAN+rVV10": 0.39, "rev-vdW-DF2": 0.4}, {"member": "N_Se", "note": "HSE06's gap is 1.98 eV.", "HSE06": -0.06, "screened hybrid": -0.04, "r²SCAN+rVV10": 0.0, "rev-vdW-DF2": -0.04}, {"member": "O_Se", "note": "No such level was found in or near the gap."}, {"member": "F_Se", "note": "HSE06's gap is 1.98 eV.", "HSE06": 0.92, "screened hybrid": 0.99, "r²SCAN+rVV10": 0.97, "rev-vdW-DF2": 0.99}, {"member": "Na_Se", "note": "HSE06's gap is 1.98 eV.", "HSE06": 0.5, "screened hybrid": 0.57, "r²SCAN+rVV10": 0.58, "rev-vdW-DF2": 0.65}, {"member": "Mg_Se", "note": "HSE06's gap is 1.98 eV.", "HSE06": 0.66, "screened hybrid": 0.69, "r²SCAN+rVV10": 0.64, "rev-vdW-DF2": 0.53}, {"member": "Al_Se", "note": "HSE06's gap is 1.98 eV.", "HSE06": 0.05, "screened hybrid": 0.18, "r²SCAN+rVV10": 0.09, "rev-vdW-DF2": -0.07}, {"member": "Si_Se", "note": "HSE06's gap is 1.98 eV.", "HSE06": 0.17, "screened hybrid": 0.11, "r²SCAN+rVV10": 0.17, "rev-vdW-DF2": 0.21}, {"member": "P_Se", "note": "HSE06's gap is 1.98 eV.", "HSE06": -0.29, "screened hybrid": -0.26, "r²SCAN+rVV10": -0.22, "rev-vdW-DF2": -0.27}, {"member": "S_Se", "note": "No such level was found in or near the gap."}, {"member": "Cl_Se", "note": "HSE06's gap is 1.98 eV.", "HSE06": 0.97, "screened hybrid": 1.0, "r²SCAN+rVV10": 0.96, "rev-vdW-DF2": 0.95}, {"member": "K_Se", "note": "HSE06's gap is 1.98 eV.", "HSE06": 0.59, "screened hybrid": 0.65, "r²SCAN+rVV10": 0.65, "rev-vdW-DF2": 0.71}, {"member": "Ca_Se", "note": "HSE06's gap is 1.98 eV.", "HSE06": 0.81, "screened hybrid": 0.83, "r²SCAN+rVV10": 0.79, "rev-vdW-DF2": 0.65}, {"member": "Sc_Se", "note": "HSE06's gap is 1.98 eV.", "HSE06": 0.39, "screened hybrid": 0.45, "r²SCAN+rVV10": 0.43, "rev-vdW-DF2": 0.35}, {"member": "Ti_Se", "note": "HSE06's gap is 1.98 eV.", "HSE06": 0.89, "screened hybrid": 0.99, "r²SCAN+rVV10": 1.0, "rev-vdW-DF2": 0.98}, {"member": "V_Se", "note": "HSE06's gap is 1.98 eV.", "HSE06": 0.52, "screened hybrid": 0.61, "r²SCAN+rVV10": 0.6, "rev-vdW-DF2": 0.66}, {"member": "Cr_Se", "note": "HSE06's gap is 1.98 eV.", "HSE06": 0.23, "screened hybrid": 0.27, "r²SCAN+rVV10": 0.26, "rev-vdW-DF2": 0.23}, {"member": "Mn_Se", "note": "HSE06's gap is 1.98 eV.", "HSE06": 0.8, "screened hybrid": 0.83, "r²SCAN+rVV10": 0.81, "rev-vdW-DF2": 0.77}, {"member": "Fe_Se", "note": "HSE06's gap is 1.98 eV.", "HSE06": 0.49, "screened hybrid": 0.58, "r²SCAN+rVV10": 0.59, "rev-vdW-DF2": 0.63}, {"member": "Co_Se", "note": "HSE06's gap is 1.98 eV.", "HSE06": 0.66, "screened hybrid": 0.7, "r²SCAN+rVV10": 0.65, "rev-vdW-DF2": 0.61}, {"member": "Ni_Se", "note": "HSE06's gap is 1.98 eV. At the charge -1, r²SCAN+rVV10 has another shape or spin than HSE06, and rev-vdW-DF2 starts from that.", "HSE06": 0.63, "screened hybrid": 0.99, "r²SCAN+rVV10": 0.67, "rev-vdW-DF2": 0.7}, {"member": "Cu_Se", "note": "HSE06's gap is 1.98 eV.", "HSE06": 0.38, "screened hybrid": 0.45, "r²SCAN+rVV10": 0.45, "rev-vdW-DF2": 0.51}, {"member": "Zn_Se", "note": "HSE06's gap is 1.98 eV.", "HSE06": 0.51, "screened hybrid": 0.51, "r²SCAN+rVV10": 0.47, "rev-vdW-DF2": 0.39}, {"member": "Ga_Se", "note": "HSE06's gap is 1.98 eV.", "HSE06": 0.14, "screened hybrid": 0.21, "r²SCAN+rVV10": 0.12, "rev-vdW-DF2": -0.03}, {"member": "Ge_Se", "note": "HSE06's gap is 1.98 eV.", "HSE06": 0.02, "screened hybrid": -0.03, "r²SCAN+rVV10": 0.04, "rev-vdW-DF2": 0.07}, {"member": "As_Se", "note": "HSE06's gap is 1.98 eV. In r²SCAN+rVV10 with spin–orbit coupling a carrier spreads over the cell, unlike in HSE06.", "HSE06": -0.45, "screened hybrid": -0.4, "r²SCAN+rVV10": -0.35, "rev-vdW-DF2": -0.32}, {"member": "Br_Se", "note": "HSE06's gap is 1.98 eV.", "HSE06": 0.95, "screened hybrid": 0.98, "r²SCAN+rVV10": 0.95, "rev-vdW-DF2": 0.95}, {"member": "Y_Se", "note": "HSE06's gap is 1.98 eV.", "HSE06": 0.45, "screened hybrid": 0.51, "r²SCAN+rVV10": 0.49, "rev-vdW-DF2": 0.4}, {"member": "Zr_Se", "note": "HSE06's gap is 1.98 eV. In HSE06 and the screened hybrid the perfect sheet's own level for trapped electrons is deeper than this one or within 0.2 eV of it, so in this step the defect holds them little better, if at all.", "HSE06": 1.19, "screened hybrid": 1.23}, {"member": "Nb_Se", "note": "HSE06's gap is 1.98 eV.", "HSE06": 0.9, "screened hybrid": 1.06, "r²SCAN+rVV10": 0.88, "rev-vdW-DF2": 0.78}, {"member": "Mo_Se", "note": "HSE06's gap is 1.98 eV.", "HSE06": 0.36, "screened hybrid": 0.41, "r²SCAN+rVV10": 0.44, "rev-vdW-DF2": 0.57}, {"member": "Ru_Se", "note": "HSE06's gap is 1.98 eV.", "HSE06": 0.85, "screened hybrid": 0.8, "r²SCAN+rVV10": 0.63, "rev-vdW-DF2": 0.32}, {"member": "Rh_Se", "note": "HSE06's gap is 1.98 eV.", "HSE06": 0.32, "screened hybrid": 0.26, "r²SCAN+rVV10": 0.19, "rev-vdW-DF2": 0.06}, {"member": "Pd_Se", "note": "HSE06's gap is 1.98 eV.", "HSE06": 0.8, "screened hybrid": 0.84, "r²SCAN+rVV10": 0.83, "rev-vdW-DF2": 0.82}, {"member": "Ag_Se", "note": "HSE06's gap is 1.98 eV.", "HSE06": 0.45, "screened hybrid": 0.52, "r²SCAN+rVV10": 0.53, "rev-vdW-DF2": 0.59}, {"member": "Cd_Se", "note": "HSE06's gap is 1.98 eV.", "HSE06": 0.62, "screened hybrid": 0.58, "r²SCAN+rVV10": 0.61, "rev-vdW-DF2": 0.62}, {"member": "In_Se", "note": "HSE06's gap is 1.98 eV.", "HSE06": 0.43, "screened hybrid": 0.47, "r²SCAN+rVV10": 0.47, "rev-vdW-DF2": 0.53}, {"member": "Sn_Se", "note": "HSE06's gap is 1.98 eV.", "HSE06": 0.33, "screened hybrid": 0.35, "r²SCAN+rVV10": 0.31, "rev-vdW-DF2": 0.25}, {"member": "Sb_Se", "note": "HSE06's gap is 1.98 eV.", "HSE06": -0.27, "screened hybrid": -0.22, "r²SCAN+rVV10": -0.22, "rev-vdW-DF2": -0.21}, {"member": "Te_Se", "note": "No such level was found in or near the gap."}, {"member": "I_Se", "note": "HSE06's gap is 1.98 eV.", "HSE06": 0.9, "screened hybrid": 0.89, "r²SCAN+rVV10": 0.9, "rev-vdW-DF2": 0.91}, {"member": "La_Se", "note": "HSE06's gap is 1.98 eV.", "HSE06": 0.48, "screened hybrid": 0.55, "r²SCAN+rVV10": 0.52, "rev-vdW-DF2": 0.43}, {"member": "Hf_Se", "note": "HSE06's gap is 1.98 eV. In HSE06 and the screened hybrid the perfect sheet's own level for trapped electrons is deeper than this one or within 0.2 eV of it, so in this step the defect holds them little better, if at all.", "HSE06": 1.19, "screened hybrid": 1.22}, {"member": "Ta_Se", "note": "HSE06's gap is 1.98 eV.", "HSE06": 0.69, "screened hybrid": 0.81, "r²SCAN+rVV10": 0.72, "rev-vdW-DF2": 0.7}, {"member": "W_Se", "note": "HSE06's gap is 1.98 eV.", "HSE06": 0.46, "screened hybrid": 0.41, "r²SCAN+rVV10": 0.45, "rev-vdW-DF2": 0.43}, {"member": "Re_Se", "note": "HSE06's gap is 1.98 eV.", "HSE06": 0.65, "screened hybrid": 0.67, "r²SCAN+rVV10": 0.53, "rev-vdW-DF2": 0.36}, {"member": "Os_Se", "note": "HSE06's gap is 1.98 eV.", "HSE06": 0.43, "screened hybrid": 0.45, "r²SCAN+rVV10": 0.44, "rev-vdW-DF2": 0.47}, {"member": "Ir_Se", "note": "HSE06's gap is 1.98 eV.", "HSE06": 0.32, "screened hybrid": 0.3, "r²SCAN+rVV10": 0.28, "rev-vdW-DF2": 0.18}, {"member": "Pt_Se", "note": "HSE06's gap is 1.98 eV.", "HSE06": 0.85, "screened hybrid": 0.88, "r²SCAN+rVV10": 0.85, "rev-vdW-DF2": 0.84}, {"member": "Au_Se", "note": "HSE06's gap is 1.98 eV.", "HSE06": 0.51, "screened hybrid": 0.58, "r²SCAN+rVV10": 0.58, "rev-vdW-DF2": 0.62}, {"member": "Tl_Se", "note": "HSE06's gap is 1.98 eV.", "HSE06": 0.48, "screened hybrid": 0.53, "r²SCAN+rVV10": 0.53, "rev-vdW-DF2": 0.59}, {"member": "Pb_Se", "note": "HSE06's gap is 1.98 eV.", "HSE06": 0.44, "screened hybrid": 0.47, "r²SCAN+rVV10": 0.42, "rev-vdW-DF2": 0.34}, {"member": "Bi_Se", "note": "HSE06's gap is 1.98 eV.", "HSE06": -0.15, "screened hybrid": -0.09, "r²SCAN+rVV10": -0.11, "rev-vdW-DF2": -0.12}], "agreement": {"margin": 0.1, "all methods": {"on_each_member's_sign": {"agree": 48, "disagree": 0, "too_close_to_tell": 7}, "on_each_pair's_order": {"agree": 1045, "disagree": 48, "too_close_to_tell": 392}}, "screened hybrid against HSE06": {"on_each_member's_sign": {"agree": 50, "disagree": 0, "too_close_to_tell": 5}, "on_each_pair's_order": {"agree": 1164, "disagree": 5, "too_close_to_tell": 316}, "mean_difference": 0.0445, "mean_absolute_difference_as_percent_of_the_mean_size": 11.2, "mean_absolute_difference_in_changes_between_members_as_percent_of_their_mean_size": 14.9}, "r²SCAN+rVV10 against HSE06": {"on_each_member's_sign": {"agree": 49, "disagree": 0, "too_close_to_tell": 4}, "on_each_pair's_order": {"agree": 1036, "disagree": 0, "too_close_to_tell": 342}, "mean_difference": 0.0221, "mean_absolute_difference_as_percent_of_the_mean_size": 9.9, "mean_absolute_difference_in_changes_between_members_as_percent_of_their_mean_size": 16.5}, "rev-vdW-DF2 against HSE06": {"on_each_member's_sign": {"agree": 47, "disagree": 0, "too_close_to_tell": 6}, "on_each_pair's_order": {"agree": 960, "disagree": 41, "too_close_to_tell": 377}, "mean_difference": 0.000377, "mean_absolute_difference_as_percent_of_the_mean_size": 19.3, "mean_absolute_difference_in_changes_between_members_as_percent_of_their_mean_size": 36.8}}}]}